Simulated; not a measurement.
{"formula": "Tl2CuS6", "space_group": "C2/c", "property": "Bader charges", "method": {"name": "r²SCAN+rVV10, with Bader's analysis of the density", "program": "our DFT code", "known_error": "In our tests on over 100 crystals, our DFT code's and VASP's mean charges of an element differed by 0.01 e in the median, and by about 0.3 e at most, in perchlorates, where our DFT code's match a calculation with all the electrons."}, "notes": ["Sites are numbered by element in the order of the structure's list, and are given only where an element's atoms differ by 0.05 e or more.", "A Bader charge is not an oxidation state: in a salt it's usually smaller, and in an alloy it also counts how the atoms share the space.", "Our own script averages the atoms' charges, and gives any maximum of the density on a bond between two like atoms of a non-metal or metalloid to those atoms.", "Electrons between the atoms, as in an electride, count as an atom's unless the density has a maximum there.", "The values leave out spin–orbit coupling."], "structure": {"cell": {"a": 12.499, "b": 11.984, "c": 7.376, "beta": 106.34}, "sites": [["Tl", "8f", 0.2088, 0.0584, 0.4054], ["Cu", "4e", 0, 0.8253, 0.25], ["S", "8f", 0.0346, 0.0799, 0.0226], ["S", "8f", 0.1461, 0.2938, 0.816], ["S", "8f", 0.2278, 0.3004, 0.1992]], "relaxed_in": "r²SCAN+rVV10", "starting_structure": "a calculated one from the Alexandria database"}, "values": {"mean_charges_e": {"Tl": 0.64, "Cu": 0.59, "S": -0.31}, "charges_of_unlike_sites_e": {"S1": -0.46, "S2": -0.23, "S3": -0.25}, "mean_basin_volumes_Å3": {"Tl": 31.2, "Cu": 13.3, "S": 25.7}}, "ground_state": {"method": "r²SCAN+rVV10", "program": "our DFT code", "energy_above_hull_meV_per_atom": 109, "magnetic_order": "none"}, "notes_on_the_results": {"notes": ["The basins leave out 13% of the cell, where the density is under 0.001 electrons per bohr³."]}, "run_times": {"this_property": ["Our DFT code, r²SCAN+rVV10 single point with Bader charges (18 atoms, 180 k-points): 34 s on 16 vCPUs (Intel Xeon)."]}}